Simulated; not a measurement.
{"formula": "KMnCl3", "space_group": "P4/mbm", "property": "magnetic ground state among collinear orders", "method": {"name": "r²SCAN+U (U = 1.7 eV on Mn)", "program": "dft", "known_error": "On oxides and halides with a U in our tests, it told rightly whether a magnet has a net moment or is an antiferromagnet in 158 of 184, missed measured ordered moments by 0.3 μB on average, and gave an order to 10 of 11 that really have none. Its competing phases and elements may have used one too. Put on one zero, their energies agreed within 0.13 meV per atom in nine of ten, but about one magnetic run in fifty ended in another state."}, "notes": ["The moments are spins alone, and a site's is that within a sphere whose radius is about 0.4 of its atom's shortest bond.", "In our tests on five chlorides and bromides, the gap in r²SCAN with a U was up to 1.5 eV too narrow."], "caution": "Some of these results are doubtful; see the notes after them.", "values": {"magnetic_order": "antiferromagnetic", "kind_of_order_is_decided_in_this_method": true, "net_moment_μB_per_formula_unit": 0.0, "site_moments_μB": {"Mn": [4.47, -4.47]}, "list_of_orders": [{"order": "the ground state's order (spins opposed in all of the Mn–Mn pairs at 4.93 Å, all at 5.14 Å and none at 6.98 Å)", "energy_meV_per_magnetic_atom": -35}, {"order": "spins opposed in half of the Mn–Mn pairs at 4.93 Å, all at 5.14 Å and all at 6.98 Å", "energy_meV_per_magnetic_atom": -25}, {"order": "spins opposed in half of the Mn–Mn pairs at 4.93 Å, all at 5.14 Å and half at 6.98 Å", "energy_meV_per_magnetic_atom": -25}, {"order": "spins opposed in all of the Mn–Mn pairs at 4.93 Å, none at 5.14 Å and none at 6.98 Å", "energy_meV_per_magnetic_atom": -24}, {"order": "parallel spins", "energy_meV_per_magnetic_atom": 0}]}, "structure": {"cell": {"a": 6.979, "c": 5.142}, "sites": [["K", "2c", 0, 0.5, 0.5], ["Mn", "2a", 0, 0, 0], ["Cl", "2b", 0, 0, 0.5], ["Cl", "4g", 0.1939, 0.6939, 0]], "relaxed_in": "r²SCAN+U (U = 1.7 eV on Mn)", "starting_structure": "a calculated one from the Materials Cloud three-dimensional crystals database, as copied in the data set Massive Atomic Diversity"}, "ground_state": {"method": "r²SCAN+U", "program": "dft", "energy_above_hull_meV_per_atom": 10}, "notes_on_the_results": {"notes": ["By their coarse meshes of k-points, the list's energies can be several meV off.", "The crystal lies 10 meV per atom above another structure of this formula, one from the Materials Project in space group Pnma.", "Spins are opposed in all of the Mn–Mn pairs at 4.93 Å and in all at 5.14 Å. The pairs that Cl bridges at over 140° are Mn–Cl–Mn at 4.93 Å (155°) and 5.14 Å (180°), all opposed.", "This is the lowest state found from eight collinear starts. The list's distances and energies, per Mn, are from rougher runs with fewer k-points, on the structure relaxed from parallel spins. With the full k-points, and relaxed only where that promised a gain, this state lies 35 meV per Mn below parallel spins. Relaxing this order promised next to no gain, so its structure is the one to which the parallel start relaxed. The list leaves out further states, from −14.3 up."]}}